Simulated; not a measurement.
{"formula": "Ta2Ir2InSb", "space_group": "I-42d", "property": "piezoelectric response", "method": {"name": "r²SCAN, from the Berry phases and stresses of strained cells, the Born charges and the vibrations at Γ, at 0 K", "program": "dft", "known_error": "In our tests of r²SCAN on three crystals like wurtzite, d₃₃ was 2 to 20% from the measured one, and a soft crystal's coefficients, or those whose electrons' and atoms' parts largely cancel, can be much further off."}, "notes": ["The coefficients are the independent ones of one domain, in Voigt's notation, with x along a and y in the plane of a and b. e is for a held strain, and d for a free crystal. Both change sign in the inverted crystal.", "The values leave out spin–orbit coupling.", "The remaining notes are on the crystal's structure and ground state.", "In an intermetallic compound, boride, carbide or silicide of a transition metal, the gap in r²SCAN can be too wide as well as too narrow."], "structure": {"cell": {"a": 6.189, "c": 12.402}, "sites": [["Ta", "8c", 0, 0, 0.2462], ["Ir", "8d", 0.2588, 0.25, 0.125], ["In", "4a", 0, 0, 0], ["Sb", "4b", 0, 0, 0.5]], "relaxed_in": "r²SCAN", "starting_structure": "a calculated one from the Open Quantum Materials Database"}, "values": {"largest_longitudinal_e_C_per_m2": 0.92, "largest_longitudinal_d_pC_per_N": 5.4, "largest_shear_d_pC_per_N": 9.5, "size_of_hydrostatic_d_pC_per_N": 0.0, "largest_longitudinal_g_mV_m_per_N": 22.9, "largest_thickness_coupling_k2_percent": 1.2, "largest_shear_thickness_coupling_k2_percent": 3.2, "largest_clamped_film_e31f_C_per_m2": 0.93, "largest_harvesting_figure_GPa": 3.8, "e_C_per_m2": {"e14": 0.78, "e36": 0.81}, "d_pC_per_N": {"d14": 9.2, "d36": 9.5}, "elastic_constants_GPa": {"C11": 292, "C12": 146, "C13": 147, "C33": 291, "C44": 84.9, "C66": 85.6}}, "ground_state": {"method": "r²SCAN", "program": "dft", "energy_above_hull_meV_per_atom": 0, "magnetic_order": "none"}, "notes_on_the_results": {"notes": ["The longitudinal e is largest in size along (x, y, z) = (0.58, 0.58, 0.58), at +0.92 C/m². Of that, +0.43 comes from the electrons with the atoms held, and +0.49 from the atoms' shifts, to which the vibration at 191 cm⁻¹ (48% In and 36% Ir, by kinetic energy) gives +0.59.", "A plate's most nearly longitudinal thickness vibration has a coupling k² of up to 1.2%, with the plate's normal along (x, y, z) = (0.58, 0.58, 0.58). Along it, the static permittivity with the cell held is 25.7, and the stiffness against stretching is 309 GPa. A shear thickness vibration's k² is up to 3.2%, with the normal along (x, y, z) = (0.70, 0.00, 0.71). Its motion is along (x, y, z) = (0.00, 1.00, 0.00), with an e of 0.80 C/m² in size and a stiffness at zero field of 85.3 GPa. The static permittivity along that normal is 25.6.", "In a film that its substrate holds in the plane, the transverse coefficient e₃₁,f, which is the charge on its faces for a stretch in the plane, is up to 0.93 C/m² in size, with the film's normal along (x, y, z) = (0.49, 0.49, 0.73). With that normal, e₃₁,f is −0.93 C/m² for a stretch along (x, y, z) = (0.71, −0.71, 0.00), against −0.60 for one across that. Of the −0.93, −0.43 comes from the electrons with the atoms held, and −0.50 from the atoms' shifts, to which the vibration at 194 cm⁻¹ (49% Ir and 44% In, by kinetic energy) gives −0.64. The harvesting figure e₃₁,f²/ε is up to 3.8 GPa, with the normal along (x, y, z) = (0.49, 0.49, 0.73), where the film's relative permittivity is 26.0.", "In size, the largest longitudinal d is 5.4 pC/N, along (x, y, z) = (0.58, 0.58, 0.58). The largest voltage coefficient g of a plate with electrodes on its faces, which is d over the free crystal's permittivity, both along its normal, is 22.9 mV m/N, along (x, y, z) = (0.58, 0.58, 0.58). The largest shear coefficient of any cut is 9.5 pC/N in size, with the field along c, and the shear in the plane normal to the field. The crystal isn't polar, so an equal pressure on all sides gives no polarisation."]}, "run_times": {"this_property": ["r²SCAN DFPT Γ-point phonons, permittivity and Born charges with their ground state (12 atoms, 5×5×5 k-mesh, further k-points of its own for the field's response): 2.5 min on 16 vCPUs (Intel Xeon).", "r²SCAN single point with Berry-phase polarisation (12 atoms, 8×8×8 k-mesh): 56 s on 4 vCPUs (Intel Xeon).", "r²SCAN single point with Berry-phase polarisation, 4 runs (12 atoms, 8×8×8 k-mesh): 30 to 60 s each on 16 vCPUs (Intel Xeon), summing to 2.7 min.", "Together these used 87 vCPU-minutes."]}}